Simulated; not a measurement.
{"material": "amorphous SiO₂/largely crystalline HfO₂ with an oxide layer of 75% In and 25% Ho", "family": "dipole layers between amorphous silica and largely crystalline hafnia", "design": {"dopant": "Ho", "codopant": "In", "share": 75}, "added_cations_1e14_per_cm2": {"Ho": 1.81, "In": 5.44}, "method": "Learned potentials made this structure. NEP89 quenched the two films, and PET-MAD relaxed them, and then, with every mass set to 25 u, melted the middle of the stack at 5000 K, held it at 3200 K for 4.5 ps, cooled it to 1400 K in 9 ps and then to 100 K, and relaxed it. r²SCAN in our DFT code at 500 eV (PAW, Γ point, dipole correction) then relaxed it for up to 12 steps, towards 0.12 eV/Å. Atoms tagged 0 stayed where the potentials put them, and those tagged 2 moved as one body. The undoped stacks' and crystalline oxides' values were calculated beforehand in our DFT code, with the same PAW files. A threshold shift is the vacuum step of a blank, which is the same stack with a layer of HfO₂, less this stack's. The learned potential is poor for open 4f shells, so it melted Y in place of Ho, and only the DFT relaxation tells the two apart. There Ho is trivalent, with its 4f electrons held in the core, so their levels are left out of the gap.", "check_against_measurements": "This method missed its check: for six elements, differences between mean shifts were 0.32 V off, where 0.25 was allowed and predicting no change gives 0.44. That supports a large change's direction, and not its size. The other quantities are unchecked. No measured shift was compared for Ho. No measured shift was compared for In.", "limits": "There is no silicon channel, gate metal or fixed charge, and the layer was put at the interface by hand. The potentials have no explicit long-range electrostatics. PET-MAD's energies favour large dipoles more than r²SCAN's do, so it probably exaggerates differences between layers. The slab's free faces can set its gap. The melt's height is fixed by an assumed volume for each oxide, which the added thickness mostly repeats.", "note": "This is one small glass. Its step scatters from glass to glass by 0.6 to 1.2 V, depending on the layer, so only the mean of many is a prediction. A state's shares are as our DFT code divides it among the atoms, and another division would give other shares.", "caution": "Some of these results are doubtful; see the notes after them.", "zero_of_the_shifts": "The blank only adds HfO₂ to HfO₂, which should shift nothing, yet its vacuum step lies 0.26 ± 0.05 V from that of the stack with no layer, for an unknown cause. So the zero of these shifts is unsure by about that much, and those from the blank were mostly more negative than the measured ones. This layer's mean shift is negative from the blank and positive from the stack with no layer, so the calculation doesn't show which way it moves a threshold.", "threshold_shift_of_all_cells_V": {"mean": -0.193, "standard_error": 0.067, "cells": 126, "mean_from_the_stack_with_no_layer": 0.059}, "r2SCAN": {"vacuum_step_hafnia_less_silica_eV": -1.592, "slab_gap_eV": 2.488, "highest_filled_state_shares": {"O": 0.93, "Si": 0.01, "Hf": 0.01, "Ho": 0.05, "In": 0.0}, "lowest_empty_state_shares": {"O": 0.55, "Si": 0.03, "Hf": 0.04, "Ho": 0.01, "In": 0.37}, "threshold_shift_V": -0.068, "largest_force_left_eV_per_angstrom": 0.093, "dopants": {"Ho": {"effective_coordination_number": 4.23, "oxygen_bond_angstrom": 2.187, "share_of_its_oxygens_on_Si": 0.56, "share_of_its_oxygens_on_Hf": 0.44}, "In": {"effective_coordination_number": 4.3, "oxygen_bond_angstrom": 2.109, "share_of_its_oxygens_on_Si": 0.38, "share_of_its_oxygens_on_Hf": 0.62}}, "Si_O_Si_bridges": 41, "oxygens_on_one_Si": 14, "O_O_bonds": 0}, "structure_from_the_learned_potentials": {"cell_angstrom": [10.5, 10.5, 29.0], "elements": "O O O O O O Si O O O O Si O Si O O O O O O Si Si O O O Si O O Si Si O O Si O O O Si Si O O O Si O Si O Si O O O O O Si Si Si O O Si Si O Si O Si O Si O O O Si O O O Si O Hf Hf O O Hf O Hf Hf O O Hf O O Hf O O O O O Hf Hf Hf O O O O O O Hf O Hf O O O Hf O Hf O Hf Hf Hf O O Hf O O O O O O Hf O O O O O O O O Hf O O O Hf Hf O O Hf Hf O O O Ho O O In In Ho O O O O O In O In O O O In In", "tags": "01110010100100101010101110010100001011001011010001100111001001001101110112221122112222222111111122212222122211122111112121111222112112212122211111111111111111111111", "positions_angstrom": [[5.513, 0.102, 5.515], [9.612, 0.603, 9.842], [10.144, 6.268, 12.22], [6.183, 6.96, 10.346], [1.048, 9.253, 6.278], [4.401, 6.578, 8.403], [4.367, 3.563, 9.648], [0.268, 1.223, 5.474], [5.389, 0.619, 12.483], [9.171, 1.807, 7.46], [7.974, 6.078, 5.345], [6.052, 1.428, 11.201], [6.774, 4.021, 6.324], [9.333, 6.546, 8.087], [8.28, 10.324, 12.355], [2.059, 8.61, 8.592], [9.825, 8.719, 11.004], [5.366, 3.629, 8.405], [9.549, 6.543, 9.674], [2.837, 3.448, 8.965], [5.123, 7.66, 9.35], [8.251, 4.642, 6.124], [4.596, 4.839, 10.694], [7.154, 4.976, 11.751], [7.32, 2.142, 11.886], [6.03, 10.327, 8.529], [4.247, 4.987, 6.361], [6.394, 0.294, 10.04], [10.263, 1.562, 8.612], [2.395, 8.495, 10.144], [8.074, 7.434, 7.532], [4.642, 2.486, 6.106], [9.298, 1.867, 5.84], [9.106, 3.44, 5.402], [0.19, 0.486, 12.24], [2.879, 0.58, 6.014], [4.232, 0.181, 13.533], [8.744, 6.932, 15.025], [4.71, 0.629, 7.988], [7.489, 8.835, 5.419], [2.702, 0.473, 13.121], [4.408, 0.924, 6.398], [1.5, 7.303, 10.783], [1.757, 0.615, 11.803], [7.22, 0.104, 7.475], [7.379, 4.127, 15.68], [5.75, 8.758, 8.292], [9.016, 5.047, 7.513], [2.831, 7.26, 6.458], [2.02, 1.934, 10.971], [2.064, 9.872, 10.856], [1.318, 0.357, 6.394], [1.547, 7.996, 7.184], [1.624, 3.265, 10.103], [9.641, 0.98, 15.328], [1.59, 4.472, 11.112], [7.268, 7.373, 6.099], [4.265, 6.544, 6.781], [3.809, 4.614, 18.185], [5.257, 3.793, 6.793], [1.049, 0.831, 7.931], [5.819, 5.783, 11.458], [5.643, 7.14, 6.139], [7.098, 10.354, 5.863], [4.868, 2.318, 10.562], [3.985, 8.282, 10.326], [0.276, 7.023, 7.467], [9.542, 10.276, 11.279], [7.071, 2.974, 14.575], [0.249, 2.947, 9.292], [8.124, 0.929, 5.202], [10.354, 7.176, 10.942], [4.74, 1.906, 17.525], [0.405, 1.932, 23.368], [0.406, 7.187, 23.366], [5.658, 3.086, 23.789], [2.976, 5.909, 14.731], [5.744, 3.537, 18.487], [9.16, 8.337, 23.791], [9.157, 9.772, 22.262], [0.272, 0.801, 19.602], [9.129, 10.116, 20.136], [2.151, 8.335, 23.792], [7.405, 7.189, 23.371], [7.405, 0.683, 21.781], [3.905, 0.683, 21.779], [2.156, 4.521, 22.269], [5.656, 8.336, 23.798], [9.156, 5.895, 23.739], [7.351, 10.361, 17.737], [5.943, 4.176, 16.442], [1.883, 3.669, 16.204], [5.503, 10.471, 16.664], [3.917, 6.081, 19.682], [7.402, 0.82, 19.71], [7.291, 0.074, 14.997], [7.409, 3.409, 21.974], [3.906, 5.934, 21.784], [0.409, 5.926, 21.786], [5.574, 2.106, 19.962], [0.407, 3.4, 21.977], [3.905, 7.185, 23.37], [5.653, 0.645, 23.736], [2.155, 9.77, 22.261], [5.484, 8.631, 15.989], [0.406, 8.65, 21.968], [2.159, 5.893, 23.741], [5.657, 4.526, 22.265], [9.194, 2.072, 19.968], [4.065, 0.792, 19.602], [8.824, 8.107, 16.163], [5.655, 9.774, 22.267], [9.16, 4.524, 22.268], [7.296, 6.406, 19.735], [9.096, 7.278, 19.462], [2.151, 7.211, 19.314], [9.031, 3.563, 18.576], [5.729, 10.098, 20.152], [2.154, 3.082, 23.797], [2.333, 1.985, 19.401], [3.906, 3.408, 21.98], [2.048, 4.76, 20.138], [0.164, 10.101, 17.845], [1.966, 3.651, 18.41], [7.422, 2.386, 18.292], [9.155, 0.642, 23.735], [3.907, 8.657, 21.982], [0.405, 0.676, 21.783], [7.42, 4.963, 18.422], [0.22, 2.473, 17.988], [7.405, 5.935, 21.787], [9.361, 4.777, 20.174], [8.98, 10.022, 16.6], [9.156, 3.084, 23.794], [5.654, 5.894, 23.739], [5.508, 7.201, 19.31], [7.406, 1.939, 23.364], [0.284, 6.291, 19.736], [7.405, 8.657, 21.98], [2.154, 0.64, 23.733], [3.905, 1.935, 23.365], [8.205, 1.584, 13.667], [3.966, 10.01, 17.96], [2.26, 7.894, 16.42], [7.694, 5.606, 15.03], [4.12, 3.154, 15.461], [8.791, 3.755, 16.456], [8.177, 7.633, 13.677], [3.974, 7.643, 15.077], [8.842, 4.882, 12.807], [3.07, 5.101, 12.572], [4.595, 9.066, 13.558], [3.648, 3.363, 13.519], [5.564, 4.793, 20.179], [4.975, 6.319, 12.718], [10.16, 6.15, 14.97], [6.792, 9.082, 13.585], [0.492, 5.218, 17.995], [2.12, 8.995, 18.166], [2.072, 10.05, 20.052], [9.609, 3.139, 13.679], [4.484, 0.817, 15.023], [0.033, 2.821, 15.654], [1.362, 6.014, 16.088]]}, "structure_after_r2SCAN": {"cell_angstrom": [10.5, 10.5, 29.0], "elements": "O O O O O O Si O O O O Si O Si O O O O O O Si Si O O O Si O O Si Si O O Si O O O Si Si O O O Si O Si O Si O O O O O Si Si Si O O Si Si O Si O Si O Si O O O Si O O O Si O Hf Hf O O Hf O Hf Hf O O Hf O O Hf O O O O O Hf Hf Hf O O O O O O Hf O Hf O O O Hf O Hf O Hf Hf Hf O O Hf O O O O O O Hf O O O O O O O O Hf O O O Hf Hf O O Hf Hf O O O Ho O O In In Ho O O O O O In O In O O O In In", "tags": "01110010100100101010101110010100001011001011010001100111001001001101110112221122112222222111111122212222122211122111112121111222112112212122211111111111111111111111", "positions_angstrom": [[5.513, 0.102, 5.515], [9.59, 0.653, 9.819], [10.233, 6.402, 12.226], [6.16, 6.985, 10.348], [1.048, 9.253, 6.278], [4.401, 6.578, 8.403], [4.331, 3.59, 9.623], [0.268, 1.223, 5.474], [5.328, 0.707, 12.464], [9.171, 1.807, 7.46], [7.974, 6.078, 5.345], [5.925, 1.465, 11.089], [6.774, 4.021, 6.324], [9.333, 6.546, 8.087], [8.152, 10.398, 12.194], [2.059, 8.61, 8.592], [9.762, 8.767, 10.91], [5.366, 3.629, 8.405], [9.588, 6.553, 9.676], [2.837, 3.448, 8.965], [5.114, 7.676, 9.337], [8.251, 4.642, 6.124], [4.548, 4.858, 10.656], [7.016, 5.018, 11.838], [7.195, 2.244, 11.628], [6.03, 10.327, 8.529], [4.247, 4.987, 6.361], [6.305, 0.246, 10.056], [10.263, 1.562, 8.612], [2.428, 8.641, 10.132], [8.074, 7.434, 7.532], [4.642, 2.486, 6.106], [9.298, 1.867, 5.84], [9.106, 3.44, 5.402], [0.142, 0.438, 12.2], [2.879, 0.58, 6.014], [4.089, 0.315, 13.48], [8.048, 6.983, 14.844], [4.71, 0.629, 7.988], [7.489, 8.835, 5.419], [2.593, 0.678, 13.047], [4.408, 0.924, 6.398], [1.537, 7.494, 10.863], [1.659, 0.745, 11.727], [7.22, 0.104, 7.475], [6.662, 4.302, 15.411], [5.75, 8.758, 8.292], [9.016, 5.047, 7.513], [2.831, 7.26, 6.458], [1.802, 2.13, 10.996], [2.145, 10.082, 10.738], [1.318, 0.357, 6.394], [1.547, 7.996, 7.184], [1.542, 3.39, 10.0], [9.11, 1.184, 15.178], [1.444, 4.708, 10.842], [7.268, 7.373, 6.099], [4.265, 6.544, 6.781], [3.063, 5.06, 17.888], [5.257, 3.793, 6.793], [1.049, 0.831, 7.931], [5.709, 5.828, 11.46], [5.643, 7.14, 6.139], [7.098, 10.354, 5.863], [4.691, 2.282, 10.505], [4.007, 8.37, 10.304], [0.276, 7.023, 7.467], [9.474, 10.317, 11.23], [6.618, 3.149, 14.269], [0.21, 3.004, 9.168], [8.124, 0.929, 5.202], [10.389, 7.27, 10.906], [3.741, 2.271, 17.452], [-0.398, 2.362, 23.042], [-0.398, 7.617, 23.04], [4.855, 3.515, 23.464], [2.376, 6.231, 14.395], [4.928, 3.875, 18.252], [8.356, 8.767, 23.465], [8.353, 10.202, 21.936], [-0.474, 1.185, 19.293], [8.344, 10.498, 19.83], [1.347, 8.764, 23.466], [6.602, 7.618, 23.045], [6.602, 1.113, 21.456], [3.101, 1.113, 21.454], [1.352, 4.951, 21.944], [4.852, 8.766, 23.473], [8.352, 6.324, 23.414], [6.697, 10.628, 17.463], [5.194, 4.178, 16.113], [1.262, 3.97, 15.945], [4.759, 10.567, 16.713], [3.156, 6.523, 19.366], [6.65, 1.17, 19.403], [6.973, 0.05, 14.651], [6.606, 3.839, 21.649], [3.102, 6.364, 21.458], [-0.395, 6.356, 21.461], [4.772, 2.535, 19.752], [-0.396, 3.83, 21.651], [3.102, 7.615, 23.045], [4.849, 1.075, 23.41], [1.351, 10.2, 21.935], [4.759, 8.78, 16.104], [-0.398, 9.08, 21.642], [1.355, 6.322, 23.415], [4.854, 4.955, 21.939], [8.418, 2.448, 19.674], [3.212, 1.241, 19.313], [8.287, 8.21, 15.887], [4.852, 10.203, 21.941], [8.356, 4.953, 21.942], [6.527, 6.744, 19.38], [8.312, 7.637, 19.07], [1.357, 7.608, 19.051], [8.222, 3.89, 18.29], [4.927, 10.514, 19.74], [1.35, 3.512, 23.472], [1.478, 2.419, 19.255], [3.102, 3.838, 21.654], [1.268, 5.174, 19.83], [-0.567, 10.414, 17.58], [1.253, 4.04, 18.146], [6.6, 2.698, 18.014], [8.351, 1.072, 23.409], [3.103, 9.086, 21.656], [-0.398, 1.106, 21.457], [6.605, 5.273, 18.086], [-0.509, 2.833, 17.735], [6.601, 6.365, 21.461], [8.544, 5.182, 19.837], [8.27, 10.175, 16.271], [8.352, 3.514, 23.469], [4.85, 6.324, 23.413], [4.762, 7.61, 18.998], [6.602, 2.369, 23.038], [-0.5, 6.657, 19.388], [6.601, 9.086, 21.654], [1.351, 1.07, 23.407], [3.101, 2.365, 23.04], [7.805, 1.736, 13.504], [3.064, 10.348, 17.732], [1.563, 8.132, 16.13], [6.839, 5.897, 15.08], [3.392, 3.242, 15.26], [8.072, 3.956, 16.206], [7.727, 7.581, 13.372], [3.405, 7.87, 14.938], [8.824, 5.062, 12.663], [2.814, 5.398, 12.358], [4.352, 9.199, 13.488], [3.257, 3.638, 13.308], [4.783, 5.225, 19.87], [4.774, 6.457, 12.597], [9.39, 6.033, 14.733], [6.548, 9.174, 13.119], [-0.206, 5.572, 17.659], [1.271, 9.315, 17.846], [1.271, 10.45, 19.758], [9.281, 3.211, 13.485], [4.209, 1.004, 14.96], [-0.602, 3.062, 15.523], [0.722, 6.25, 15.703]]}, "notes_on_the_results": {"known_limit": "Where our DFT code holds a lanthanide's 4f shell in the core, it uses pslibrary's PAW files with an added f projector. That projector was set by agreement with VASP, so a repeat in VASP isn't wholly independent. "}, "run_times": ["melt and quench of 2 cells with the learned potential PET-MAD, 64 runs (164 atoms): 1,989 to 6,169 s each on 4 vCPUs (AMD EPYC, Intel Xeon).", "r²SCAN relaxation in our DFT code, 128 runs (164 atoms): 141 to 1,187 s each on 16 vCPUs (AMD EPYC, Intel Xeon).", "HSE06 single point in our DFT code, 4 runs (164 atoms): 423 to 1,317 s each on 16 vCPUs (AMD EPYC, Intel Xeon)."]}